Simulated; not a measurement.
{"formula": "YAlCO", "space_group": "R-3m", "property": "refractive index and optical absorption", "method": {"name": "r²SCAN by independent particles, moved to HSE06's gap, without excitons, local fields, phonons or spin–orbit coupling", "program": "dft", "known_error": "In our tests on 54 crystals with direct gaps over 1.2 eV, it missed the refractive index measured below the gap by 3% on average, while Abbe numbers were about a quarter too high, and absorption near the edge was often only half the measured."}, "notes": ["The onsets share the error of HSE06's gap. In our tests on 150 semiconductors to which it gave 1 to 4 eV, HSE06 missed the measured gap by 0.3 eV on average, and was up to about 1 eV too narrow in ionic ones.", "Coordinates of k are in the reciprocal axes of the conventional cell."], "caution": "Some of these results are doubtful; see the notes after them.", "structure": {"cell": {"a": 3.459, "c": 30.948}, "sites": [["Y", "3a", 0, 0, 0], ["Y", "3b", 0, 0, 0.5], ["Al", "6c", 0, 0, 0.2407], ["C", "6c", 0, 0, 0.1147], ["O", "6c", 0, 0, 0.2993]], "relaxed_in": "r²SCAN", "starting_structure": "a calculated one from the Open Quantum Materials Database"}, "values": {"refractive_index_at_long_wavelengths": 2.66, "electronic_permittivity": 7.06, "refractive_index_at_589_nm": 3.18, "refractive_index_at_589_nm_by_polarisation": {"across c": 3.33, "along c": 2.88}, "birefringence_at_long_wavelengths": 0.203, "birefringence_at_589_nm": 0.448, "abbe_number": null, "onset_of_direct_absorption_at_1_per_μm_eV": 1.97, "onset_above_band_gap_eV": 0.71, "onset_of_direct_absorption_at_10_per_μm_eV": 2.41, "direct_absorption_at_589_nm_per_μm": 4.6, "efficiency_of_an_ideal_solar_cell_0.5_μm_thick_by_direct_absorption_percent": 13.0}, "ground_state": {"method": "r²SCAN", "program": "dft", "energy_above_hull_meV_per_atom": 19, "magnetic_order": "none"}, "notes_on_the_results": {"notes": ["Every transition is moved up by 0.53 eV, which makes the least direct gap 1.96 eV, as in HSE06. The band gap in HSE06 is 1.26 eV, and without phonons nothing is absorbed between the two.", "The transition across r²SCAN's least direct gap, at the zone-boundary point k = (0, 0.5, 1), is weak: its Kane energy 2|p|²/m is 0.57 eV, as a mean over polarisations (0.53 across c and 0.64 along c). The first transition at that point whose mean Kane energy is 1 eV or more lies 0.44 eV higher.", "The polarisations' onsets lie close together: their spread, from where one reaches 1 per μm to where all do, is 0.01 eV.", "Up to 9 eV, the mean ε₂, smoothed by 0.1 eV, has 6 peaks, of which the lowest in energy and the most prominent are 6.5 at 2.6 eV, 4.8 at 4.3 eV, 6.7 at 6.1 eV and 7.8 at 7.9 eV.", "Light of 589 nm lies above the direct gap, so the index there is the real part of a complex one, which we haven't tested and which can change fast with the wavelength. The mean index rises by 0.2994 from 656 to 486 nm, for an Abbe number of 7.3, which doesn't count, since the crystal absorbs at or near those wavelengths.", "Sunlight (AM1.5G) offers 37.3 mA/cm² above the band gap of 1.26 eV, of which a film 500 nm thick on a mirror, with no reflection at its front, absorbs 15.1 by direct transitions. With only the radiative loss of a perfect absorber with that gap, a film's efficiency would be 13.0%. With so indirect a gap a real film also absorbs with a phonon's help, as silicon does, and could be far more efficient.", "The remaining notes are on the crystal's structure and ground state.", "At its size, the gap in r²SCAN is typically 20 to 40% too narrow, by our tests, and can be under half the real one."]}, "run_times": {"this_property": ["HSE06 single point (8 atoms, 128 k-points): 9 s on 16 vCPUs (Intel Xeon).", "r²SCAN single point with independent-particle optics (8 atoms, 432 k-points, 58 bands, k·p interpolation between the k-points): 38 s on 4 vCPUs (Intel Xeon).", "r²SCAN single point with independent-particle optics (8 atoms, 432 k-points, 1 k-point for the optics, 21 empty bands): 13 s on 4 vCPUs (Intel Xeon).", "Together these used 5.8 vCPU-minutes."]}}